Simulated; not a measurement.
{"formula": "CoFe2(AsO4)2(OH)2·4H2O", "space_group": "P2_1/c", "property": "refractive index and optical absorption", "method": {"name": "r²SCAN+U by independent particles, moved to HSE06's gap, without excitons, local fields, phonons or spin–orbit coupling", "program": "dft", "known_error": "We have no test on magnets, and in our tests on 54 other crystals with direct gaps over 1.2 eV, it missed the refractive index measured below the gap by 3% on average."}, "notes": ["In a magnet one shift for all transitions is crude, and those within an ion's own shell, which colour many such crystals, are missing.", "The onsets share the error of HSE06's gap. In our tests on 44 magnetic insulators of 3d metals, HSE06 missed the measured gap, mostly an edge of absorption, by 0.7 eV on average, and was usually too wide.", "Coordinates of k are in the reciprocal axes of the conventional cell.", "The remaining notes are on the crystal's structure and ground state.", "In our tests on oxides, the gap in r²SCAN with a U missed measured ones by 0.5 eV on average, and was about as often too wide as too narrow.", "r²SCAN+U can choose the wrong magnetic order, or give one to a crystal that really has none."], "caution": "Some of these results are doubtful; see the notes after them.", "structure": {"cell": {"a": 10.297, "b": 9.607, "c": 5.582, "beta": 94.07}, "sites": [["Co", "2a", 0, 0, 0], ["Fe", "4e", 0.453, 0.1365, 0.3379], ["H", "4e", 0.0206, 0.745, 0.8206], ["H", "4e", 0.1266, 0.5514, 0.9504], ["H", "4e", 0.128, 0.2151, 0.2105], ["H", "4e", 0.2171, 0.5775, 0.7423], ["H", "4e", 0.4164, 0.6601, 0.5156], ["As", "4e", 0.2946, 0.0693, 0.8261], ["O", "4e", 0.0457, 0.1952, 0.1179], ["O", "4e", 0.1275, 0.5894, 0.7861], ["O", "4e", 0.147, 0.0035, 0.7564], ["O", "4e", 0.2927, 0.2452, 0.8194], ["O", "4e", 0.3531, 0.0072, 0.0985], ["O", "4e", 0.3995, 0.014, 0.6184], ["O", "4e", 0.4628, 0.7301, 0.4265]], "relaxed_in": "r²SCAN+U (U = 2.3 eV on Co and 2.5 eV on Fe)", "starting_structure": "a calculated one from the Materials Project"}, "values": {"refractive_index_at_long_wavelengths": 1.77, "electronic_permittivity": 3.13, "refractive_index_at_589_nm": 1.81, "refractive_index_at_589_nm_by_polarisation": {"at 40° from a": 1.8, "along b": 1.81, "at 36° from c": 1.82}, "birefringence_at_long_wavelengths": 0.016, "birefringence_at_589_nm": 0.021, "abbe_number": 21, "onset_of_direct_absorption_at_1_per_μm_eV": 3.29, "onset_above_band_gap_eV": 0.3, "onset_of_direct_absorption_at_10_per_μm_eV": 3.85, "direct_absorption_at_589_nm_per_μm": 0, "efficiency_of_an_ideal_solar_cell_0.5_μm_thick_by_direct_absorption_percent": 2.5}, "ground_state": {"method": "r²SCAN+U", "program": "dft", "energy_above_hull_meV_per_atom": 0, "magnetic_order": "ferrimagnetic", "kind_of_order_is_decided_in_this_method": false}, "notes_on_the_results": {"notes": ["Every transition is moved up by 0.75 eV, which makes the least direct gap 3.00 eV, as in HSE06. That is also its band gap.", "The transition across r²SCAN+U's least direct gap, at the zone-boundary point k = (0.5, 0, −0.5), is forbidden or nearly so: its Kane energy 2|p|²/m is under 0.01 eV. No transition at that point up to 3.0 eV higher has a mean Kane energy of 1 eV.", "Some polarisation reaches 1 per μm at 3.00 eV, but from 3.07 to 3.28 eV none does, and only at 3.37 eV do they all. The first polarisation lies at 20° from a and the last at 26° from c, 88° apart. In between, the strongest absorption falls back to 0.43 per μm, at 3.10 eV.", "Up to 10 eV, the mean ε₂, smoothed by 0.1 eV, has peaks of 0.95 at 4.0 eV, 1.8 at 5.4 eV, 1.9 at 7.5 eV and 1.5 at 8.8 eV.", "Sunlight (AM1.5G) offers 1.9 mA/cm² above the band gap of 3.00 eV, of which a film 500 nm thick on a mirror, with no reflection at its front, absorbs 1.0. With only the radiative loss of a perfect absorber with that gap, a film's efficiency would be 2.5%.", "A weaker band lies below the main absorption, and the onset at 1 per μm may be either's.", "The remaining notes are on the crystal's structure and ground state.", "Learned potentials relaxed some other structures of this formula and put them higher, and DFT didn't calculate them, so one may still be lower.", "The magnetic order is undecided, since the lowest states are too close to rank with confidence."]}, "run_times": {"this_property": ["HSE06 single point with band energies (58 atoms, 16 k-points, bands at 4 k-points, spin-polarised): 2.3 min on 32 vCPUs (AMD EPYC).", "r²SCAN+U single point with independent-particle optics (58 atoms, 84 k-points, 342 bands, k·p interpolation between the k-points, spin-polarised): 7.0 min on 16 vCPUs (AMD EPYC).", "r²SCAN+U single point with independent-particle optics (58 atoms, 84 k-points, 1 k-point for the optics, 105 empty bands, spin-polarised): 7.3 min on 16 vCPUs (AMD EPYC).", "Together these used 5.0 vCPU-hours."]}}